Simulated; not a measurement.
{"formula": "TiV2", "space_group": "I4/mmm", "property": "relaxed structure and formation energy", "method": {"name": "r²SCAN", "program": "dft", "known_error": "On magnetic metals in our tests, it missed measured formation enthalpies by 0.08 eV per atom and volumes by 2% on average. Its competing phases and elements may have used any of our builds. Put on one zero, their energies agreed within 0.13 meV per atom in nine of ten, but about one magnetic run in fifty ended in another state."}, "notes": ["A learned potential took the relaxation's first steps, and DFT finished it. No distortion of lower symmetry was looked for, except any that an order of spins or orbitals brings, so the crystal may be unstable against one.", "The hull is built from a list of measured and predicted phases of these elements, in the same method. Most of those were relaxed by a learned potential and then loosely by DFT, which in a few left the potential's cell as it was.", "In our tests the cohesive energies of 22 transition metals missed by 0.4 eV per atom on average, and a compound carries its elements' errors in proportion.", "The states at the Fermi level are averaged over about 0.1 eV.", "The formation energy is relative to ω-Ti (lower in r²SCAN than its usual form) and bcc V.", "r²SCAN can give a metal moments that are too large, or that the real one lacks, and can choose the wrong order.", "r²SCAN's large moments on V made several metals' volumes over 5% too large in our tests."], "caution": "Some of these results are doubtful; see the notes after them.", "structure": {"cell": {"a": 3.118, "c": 9.501}, "sites": [["Ti", "2a", 0, 0, 0], ["V", "4e", 0, 0, 0.3306]], "relaxed_in": "r²SCAN", "before_relaxation": {"source": "a calculated one from the Alexandria database", "space_group": "I4/mmm", "cell": {"a": 3.071, "c": 9.362}, "sites": [["Ti", "2a", 0, 0, 0], ["V", "4e", 0, 0, 0.317]]}}, "values": {"formation_energy_eV_per_atom": -0.017, "energy_above_hull_meV_per_atom": 0, "cohesive_energy_eV_per_atom": 4.69, "band_gap_eV": 0.0, "states_at_fermi_level_per_eV_per_atom": 1.02, "unenhanced_sommerfeld_coefficient_mJ_per_K2_per_mol_of_atoms": 2.39, "density_g_per_cm3": 5.38, "volume_Å3_per_atom": 15.4, "magnetic_order": "antiferromagnetic", "kind_of_order_is_decided_in_this_method": true, "net_moment_μB_per_formula_unit": 0.0, "dimensions_of_bonding": 3, "is_polar": false, "nearest_neighbours_Å": {"V–V": 2.68, "Ti–V": 2.73}, "neighbours": {"Ti": "10 V (8 at 2.73 and 2 at 3.14 Å) and 4 Ti at 3.12 Å", "V": "9 V (4 at 2.68, 4 at 3.12 and 1 at 3.22 Å) and 5 Ti (4 at 2.73 and 1 at 3.14 Å)"}, "lowest_mixture_of_other_formulas": [{"formula": "V", "share_of_atoms": 0.667}, {"formula": "Ti", "share_of_atoms": 0.333}], "energy_above_that_mixture_meV_per_atom": -17}, "notes_on_the_results": {"notes": ["Another structure of this formula, one built by analogy in space group P6_3/mmc, lies 95 meV per atom above the crystal.", "In its magnetic order, a distortion strains the crystal by up to 1.7%, which is averaged out in the structure that is given."]}, "run_times": {"relaxation_and_ground_state": ["The learned potential PET-OMat, first guess at the structure, which DFT may not use (3 atoms): 6 s on 4 vCPUs (AMD EPYC).", "r²SCAN single point (3 atoms, 243 k-points, spin-polarised): 4 s on 4 vCPUs (Intel Xeon 6975P-C).", "r²SCAN relaxation, 2 runs (3 atoms, 5 steps): 6 s (864 k-points) and 12 s (4,500 k-points) on 4 vCPUs (AMD EPYC).", "r²SCAN single point, 20 runs: from 5 s (3 atoms, 1,176 k-points, light settings) to 28 s (6 atoms, 972 k-points, spin-polarised) on 4 vCPUs (AMD EPYC), summing to 4.5 min.", "r²SCAN single point, 2 runs (6 atoms, 588 k-points, spin-polarised, light settings): 10 s each on 16 vCPUs (AMD EPYC).", "r²SCAN relaxation, 3 runs (6 atoms, spin-polarised): from 14 s (972 k-points, 4 steps) to 23 s (432 k-points, 12 steps) on 16 vCPUs (AMD EPYC), summing to 52 s.", "r²SCAN relaxation, 2 runs (3 atoms, 800 k-points, spin-polarised): 27 s (12 steps) and 32 s (11 steps) on 4 vCPUs (AMD EPYC).", "r²SCAN single point with band energies (6 atoms, 972 k-points, bands at 382 k-points, spin-polarised): 16 s on 16 vCPUs (AMD EPYC).", "Together these used 47 vCPU-minutes."]}}